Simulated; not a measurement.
{"formula": "Nd(NH2SO3)3·2H2O", "space_group": "P-1", "property": "electric field gradients and quadrupole couplings", "method": {"name": "r²SCAN+rVV10", "program": "our DFT code", "known_error": "In our tests on 74 crystals, 83 quadrupole couplings of various elements lay typically 10% from the measured ones, and within 25% four times in five, though small ones can be far off."}, "notes": ["The gradients are for atoms at rest. Vzz is the tensor's principal value of largest size. A coupling is the size of eQVzz/h, for the isotope's tabulated quadrupole moment Q (Stone, IAEA, INDC(NDS)-0833, 2021). A site's number counts its element's sites in the structure's order.", "Our tests had no ²H, and no ¹⁴N in a molecule. Where water or a CH₃, NH₃ or NH₄ group turns, a measured coupling is an average, and can be far smaller.", "Any hyperfine field from the 4f moments of Nd is left out.", "The remaining notes are on the crystal's structure and ground state.", "Nd is calculated as trivalent, with its 4f electrons held in the core, so their moment and levels are left out. Its PAW file is pslibrary's, regenerated with an added f projector that was set by agreement with VASP.", "The gap in r²SCAN+rVV10 is usually too narrow, but the 4f levels that are left out, above all Pr's and Tb's, can really lie inside a wide gap, and make the real one narrower still."], "caution": "Some of these results are doubtful; see the notes after them.", "values": {"sites": {"Nd": {"Vzz_1e21_V_per_m2": null}, "N1": {"Vzz_1e21_V_per_m2": -8.34, "asymmetry": 0.48, "Vzz_axis": "at 67° to the line to its nearest atom, an H", "isotope": "14N", "quadrupole_coupling_size_MHz": 4.12, "highest_NQR_line_MHz": 3.58}, "N2": {"Vzz_1e21_V_per_m2": -8.56, "asymmetry": 0.44, "Vzz_axis": "at 67° to the line to its nearest atom, an H", "isotope": "14N", "quadrupole_coupling_size_MHz": 4.23, "highest_NQR_line_MHz": 3.64}, "N3": {"Vzz_1e21_V_per_m2": -8.56, "asymmetry": 0.37, "Vzz_axis": "at 66° to the line to its nearest atom, an H", "isotope": "14N", "quadrupole_coupling_size_MHz": 4.23, "highest_NQR_line_MHz": 3.57}, "H1": {"Vzz_1e21_V_per_m2": 3.15, "asymmetry": 0.16, "isotope": "2H", "quadrupole_coupling_size_MHz": 0.218, "highest_NQR_line_MHz": 0.172}, "H2": {"Vzz_1e21_V_per_m2": 3.25, "asymmetry": 0.15, "isotope": "2H", "quadrupole_coupling_size_MHz": 0.225, "highest_NQR_line_MHz": 0.177}, "H3": {"Vzz_1e21_V_per_m2": 3.4, "asymmetry": 0.15, "isotope": "2H", "quadrupole_coupling_size_MHz": 0.235, "highest_NQR_line_MHz": 0.185}, "H4": {"Vzz_1e21_V_per_m2": 3.15, "asymmetry": 0.13, "isotope": "2H", "quadrupole_coupling_size_MHz": 0.218, "highest_NQR_line_MHz": 0.17}, "H5": {"Vzz_1e21_V_per_m2": 3.4, "asymmetry": 0.12, "isotope": "2H", "quadrupole_coupling_size_MHz": 0.235, "highest_NQR_line_MHz": 0.183}, "H6": {"Vzz_1e21_V_per_m2": 3.2, "asymmetry": 0.14, "isotope": "2H", "quadrupole_coupling_size_MHz": 0.221, "highest_NQR_line_MHz": 0.174}, "H7": {"Vzz_1e21_V_per_m2": 3.19, "asymmetry": 0.15, "isotope": "2H", "quadrupole_coupling_size_MHz": 0.22, "highest_NQR_line_MHz": 0.173}, "H8": {"Vzz_1e21_V_per_m2": 3.45, "asymmetry": 0.12, "isotope": "2H", "quadrupole_coupling_size_MHz": 0.239, "highest_NQR_line_MHz": 0.186}, "H9": {"Vzz_1e21_V_per_m2": 3.37, "asymmetry": 0.14, "isotope": "2H", "quadrupole_coupling_size_MHz": 0.233, "highest_NQR_line_MHz": 0.183}, "H10": {"Vzz_1e21_V_per_m2": 3.65, "asymmetry": 0.13, "isotope": "2H", "quadrupole_coupling_size_MHz": 0.252, "highest_NQR_line_MHz": 0.197}, "S1": {"Vzz_1e21_V_per_m2": 2.04, "asymmetry": 0.97, "isotope": "33S", "quadrupole_coupling_size_MHz": 3.43, "highest_NQR_line_MHz": 1.96}, "S2": {"Vzz_1e21_V_per_m2": 1.87, "asymmetry": 0.72, "isotope": "33S", "quadrupole_coupling_size_MHz": 3.13, "highest_NQR_line_MHz": 1.69}, "S3": {"Vzz_1e21_V_per_m2": -2.24, "asymmetry": 0.78, "isotope": "33S", "quadrupole_coupling_size_MHz": 3.75, "highest_NQR_line_MHz": 2.06}, "O1": {"Vzz_1e21_V_per_m2": 13.2, "asymmetry": 0.2, "isotope": "17O", "quadrupole_coupling_size_MHz": 8.18, "highest_NQR_line_MHz": 2.44}, "O2": {"Vzz_1e21_V_per_m2": 13.3, "asymmetry": 0.11, "isotope": "17O", "quadrupole_coupling_size_MHz": 8.25, "highest_NQR_line_MHz": 2.47}, "O3": {"Vzz_1e21_V_per_m2": 12.6, "asymmetry": 0.15, "isotope": "17O", "quadrupole_coupling_size_MHz": 7.82, "highest_NQR_line_MHz": 2.34}, "O4": {"Vzz_1e21_V_per_m2": 13.4, "asymmetry": 0.08, "isotope": "17O", "quadrupole_coupling_size_MHz": 8.27, "highest_NQR_line_MHz": 2.48}, "O5": {"Vzz_1e21_V_per_m2": 13.5, "asymmetry": 0.12, "isotope": "17O", "quadrupole_coupling_size_MHz": 8.35, "highest_NQR_line_MHz": 2.5}, "O6": {"Vzz_1e21_V_per_m2": 12.7, "asymmetry": 0.25, "isotope": "17O", "quadrupole_coupling_size_MHz": 7.86, "highest_NQR_line_MHz": 2.33}, "O7": {"Vzz_1e21_V_per_m2": -12.6, "asymmetry": 0.82, "isotope": "17O", "quadrupole_coupling_size_MHz": 7.81, "highest_NQR_line_MHz": 2.13}, "O8": {"Vzz_1e21_V_per_m2": 13.4, "asymmetry": 0.11, "isotope": "17O", "quadrupole_coupling_size_MHz": 8.27, "highest_NQR_line_MHz": 2.48}, "O9": {"Vzz_1e21_V_per_m2": -13.9, "asymmetry": 0.73, "isotope": "17O", "quadrupole_coupling_size_MHz": 8.6, "highest_NQR_line_MHz": 2.38}, "O10": {"Vzz_1e21_V_per_m2": 12.7, "asymmetry": 0.12, "isotope": "17O", "quadrupole_coupling_size_MHz": 7.84, "highest_NQR_line_MHz": 2.34}, "O11": {"Vzz_1e21_V_per_m2": 13.3, "asymmetry": 0.14, "isotope": "17O", "quadrupole_coupling_size_MHz": 8.23, "highest_NQR_line_MHz": 2.46}}}, "structure": {"cell": {"a": 7.772, "b": 8.958, "c": 9.172, "alpha": 118, "beta": 94.42, "gamma": 92.16}, "sites": [["Nd", "2i", 0.2227, 0.3763, 0.2147], ["N", "2i", 0.2183, 0.9113, 0.2529], ["N", "2i", 0.2344, 0.3275, 0.6945], ["N", "2i", 0.3211, 0.8669, 0.736], ["H", "2i", 0.1232, 0.9742, 0.3239], ["H", "2i", 0.1341, 0.2396, 0.6236], ["H", "2i", 0.193, 0.4462, 0.7517], ["H", "2i", 0.2823, 0.019, 0.1362], ["H", "2i", 0.3054, 0.0197, 0.964], ["H", "2i", 0.3185, 0.8987, 0.3245], ["H", "2i", 0.3309, 0.3226, 0.8777], ["H", "2i", 0.3871, 0.7847, 0.7624], ["H", "2i", 0.3946, 0.9032, 0.6686], ["H", "2i", 0.5098, 0.3454, 0.9878], ["S", "2i", 0.1364, 0.768, 0.6215], ["S", "2i", 0.1379, 0.7236, 0.1049], ["S", "2i", 0.3944, 0.3223, 0.5847], ["O", "2i", 0.0299, 0.2431, 0.9519], ["O", "2i", 0.0356, 0.7433, 0.738], ["O", "2i", 0.0665, 0.8824, 0.5654], ["O", "2i", 0.1177, 0.6075, 0.1757], ["O", "2i", 0.1709, 0.6039, 0.4859], ["O", "2i", 0.2608, 0.6694, 0.9817], ["O", "2i", 0.3119, 0.0906, 0.0849], ["O", "2i", 0.3226, 0.2866, 0.4183], ["O", "2i", 0.3842, 0.3407, 0.9864], ["O", "2i", 0.4975, 0.1881, 0.5778], ["O", "2i", 0.4833, 0.4931, 0.6796]], "relaxed_in": "r²SCAN+rVV10", "starting_structure": "a calculated one from the Materials Project"}, "ground_state": {"method": "r²SCAN+rVV10", "program": "our DFT code", "energy_above_hull_meV_per_atom": 87, "magnetic_order_without_4f_moments": "none"}, "notes_on_the_results": {"notes": ["In 10²¹ V/m², Vzz comes out as +6.05 (asymmetry 0.87) at Nd. That isn't given as a value, since the 4f electrons are frozen as a round shell, which leaves out their own gradient.", "By Löwdin's projections, N1's p orbital along the axis of Vzz holds 1.72 electrons, and the two across it 1.30 each on average; N2's p orbital along the axis of Vzz holds 1.73 electrons, and the two across it 1.30 each on average; N3's p orbital along the axis of Vzz holds 1.73 electrons, and the two across it 1.29 each on average. These counts move charge from anions to cations, so they compare only between sites with like neighbours, and to about 0.03 electron. In our tests such counts followed large changes of a gradient, but not always those of about 10%.", "Where the asymmetry is near 1, Vzz's sign and axis say little."]}, "run_times": {"this_property": ["Our DFT code, r²SCAN+rVV10 single point with electric field gradients (56 atoms, 80 k-points): 37 s on 16 vCPUs (Intel Xeon).", "Our DFT code, r²SCAN+rVV10 single point (56 atoms, 80 k-points): 49 s on 16 vCPUs (AMD EPYC).", "Together these used 23 vCPU-minutes."]}}